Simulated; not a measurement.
{"formula": "Na3Mn2SbO6", "space_group": "C2/m", "property": "lattice thermal conductivity", "of": {"temperature_K": 600}, "method": {"name": "the phonons' Boltzmann equation with three-phonon, four-phonon and isotope scattering but none by spins, and wave-like tunnelling between branches, on forces from r²SCAN+U", "program": "The DFT code, phono3py 4.13 and FourPhonon 1.3, with our own scripts for the force constants", "known_error": "In our test of r²SCAN near 300 K on 7 crystals with such strongly damped phonons, it was typically a factor of 1.4 from the measured value, and mostly too low. None of those was a metal or a magnet, or held hydrogen."}, "notes": ["The conductivity is a mean over directions, for the perfect lattice as it is at 0 K, whether or not that survives to this temperature.", "The force constants were fitted to the forces in 118 randomly displaced supercells, with Born charges found by perturbation theory with PBEsol+U, on the crystal as relaxed in that, with a U of 3.9 eV on Mn.", "The forces are those of the antiferromagnetic state that was calculated, at 0 K. Heat that the spins carry is left out, and so is their scattering of phonons. That scattering would lower the lattice's part, above all where the spins are disordered. In our test at 300 K, MnF₂, MnO and MnTe, and NiO and Fe₂O₃ with a U, came out at 0.7 to 1.4 times their measured conductivities, but Cr₂O₃ at 3.4 times.", "The strongest bonds set the cubic forces' share, which says little of a loosely held atom.", "The carriers' medians are weighted by the heat that each mode carries, and that of the free path needn't be the product of the other two. These medians follow whichever modes still carry the heat, so more scattering can raise them.", "Branches are counted from the lowest at each wavevector.", "The phonons' mesh has 810 wavevectors, and a listed mode's share of the heat is that of all its equivalent wavevectors together. The modes nearest Γ also stand for the longer waves that the mesh misses, so their shares, and those of the lowest frequencies, depend on the mesh. The four-phonon rates are sampled at random, so the lifetime and share of a mode that is scattered mostly that way can be far off.", "Tunnelling between branches is in the conductivity, and is left out of the shares of the heat and of the medians.", "An element's sites are numbered in the order in which the structure lists them.", "The heat capacity and the diffusivity too are the vibrations' alone.", "Wavevectors q are in the reciprocal axes of the conventional cell.", "The values leave out spin–orbit coupling.", "The remaining notes are on the crystal's structure and ground state.", "In our tests on oxides of divalent Mn or Ni, the gap in r²SCAN with a U was mostly too narrow, by up to 1.8 eV.", "r²SCAN+U can choose the wrong magnetic order, or give one to a crystal that really has none."], "caution": "Some of these results are doubtful; see the notes after them.", "structure": {"cell": {"a": 5.502, "b": 9.498, "c": 5.689, "beta": 109.13}, "sites": [["Na", "2a", 0, 0, 0], ["Na", "4g", 0, 0.3285, 0], ["Mn", "4h", 0, 0.1663, 0.5], ["Sb", "2d", 0, 0.5, 0.5], ["O", "4i", 0.2651, 0, 0.7063], ["O", "8j", 0.2224, 0.3471, 0.7102]], "relaxed_in": "r²SCAN+U (U = 1.7 eV on Mn)", "starting_structure": "a measured one from the Crystallography Open Database"}, "values": {"conductivity_W_per_m_K": 2.8, "conductivity_by_axis_W_per_m_K": {"a": 3.1, "b": 3.0, "c": 2.3}, "principal_conductivities_W_per_m_K": [2.3, 3.0, 3.1], "isotopically_pure_conductivity_W_per_m_K": 2.8, "conductivity_in_100_nm_grains_W_per_m_K": 2.3, "conductivity_by_axis_within_one_100_nm_grain_W_per_m_K": {"a": 2.6, "b": 2.5, "c": 1.9}, "frequency_below_which_heat_is_carried_in_100_nm_grains_cm-1": {"50%": 84, "90%": 234}, "percent_of_heat_by_the_lowest_three_branches_in_100_nm_grains": 74, "lattice_thermal_diffusivity_mm2_per_s": 0.84, "isochoric_heat_capacity_MJ_per_m3_K": 3.35, "heat_carriers": {"median_free_path_nm": 14, "median_speed_km_per_s": 3.5, "median_lifetime_ps": 3.7, "percent_of_heat_capacity_that_carries_half_the_heat": 0.62}, "frequency_below_which_heat_is_carried_cm-1": {"50%": 71, "90%": 209}, "percent_of_heat_by_frequency_cm-1": {"0 to 50": 31, "50 to 100": 39, "100 to 150": 13, "150 to 200": 6, "200 to 250": 4, "250 to 300": 1, "300 to 350": 0, "350 to 400": 1, "over 400": 4}, "percent_of_heat_by_branch": {"1": 16, "2": 37, "3": 26, "4": 2, "5": 1, "6": 1, "7 to 36": 17}, "modes_that_carry_the_most_heat": [{"branch": 3, "at": "q = (1/9, 0, 0)", "equivalent_wavevectors": 2, "frequency_cm-1": 47, "speed_km_per_s": 6.6, "lifetime_ps": 16, "percent_of_heat": 3.8}, {"branch": 3, "at": "q = (0, 1/5, 0)", "equivalent_wavevectors": 2, "frequency_cm-1": 47, "speed_km_per_s": 6.7, "lifetime_ps": 12, "percent_of_heat": 3.1}, {"branch": 3, "at": "q = (0, 0, 1/9)", "equivalent_wavevectors": 2, "frequency_cm-1": 41, "speed_km_per_s": 5.8, "lifetime_ps": 16, "percent_of_heat": 2.9}, {"branch": 2, "at": "q = (0, 1/5, 1/9)", "equivalent_wavevectors": 4, "frequency_cm-1": 39, "speed_km_per_s": 3.9, "lifetime_ps": 18, "percent_of_heat": 2.7}, {"branch": 3, "at": "q = (1/9, 1/5, −1/9)", "equivalent_wavevectors": 4, "frequency_cm-1": 68, "speed_km_per_s": 6.3, "lifetime_ps": 6.9, "percent_of_heat": 2.6}, {"branch": 2, "at": "q = (1/9, 1/5, 0)", "equivalent_wavevectors": 4, "frequency_cm-1": 38, "speed_km_per_s": 3.7, "lifetime_ps": 19, "percent_of_heat": 2.6}, {"branch": 2, "at": "q = (0, 1/5, 0)", "equivalent_wavevectors": 2, "frequency_cm-1": 26, "speed_km_per_s": 3.8, "lifetime_ps": 29, "percent_of_heat": 2.4}, {"branch": 1, "at": "q = (1/9, 0, −1/9)", "equivalent_wavevectors": 2, "frequency_cm-1": 30, "speed_km_per_s": 3.6, "lifetime_ps": 26, "percent_of_heat": 2.0}], "heat_capacity_weighted_anharmonic_linewidth_percent_of_frequency": 6.0, "cubic_forces_at_classical_thermal_displacements_percent_of_harmonic": 25, "four_phonon_percent_of_heat_carrying_phonons_scattering": 15, "tunnelling_percent_of_conductivity": 18}, "ground_state": {"method": "r²SCAN+U", "program": "dft", "energy_above_hull_meV_per_atom": 0, "magnetic_order": "antiferromagnetic"}, "notes_on_the_results": {"notes": ["The direction of the lowest principal value lies 3° from the normal to a and b.", "The conductivity would be 18% higher without four-phonon scattering, and unchanged in the relaxation-time approximation.", "Our own correction for the longest sound waves, which phono3py's mesh samples poorly, gives 12% of the conductivity.", "The grains' walls are taken to scatter every phonon. The conductivity in grains includes 0.51 W/(m K) of tunnelling, which was calculated again with the walls' scattering added to the modes' widths. The values by axis within one grain include tunnelling.", "Tunnelling isn't calculated again for the mean values without four-phonon scattering and with one isotope of each element, but is held at 0.51 W/(m K).", "By the fitted force constants, the lowest optical mode at Γ is 121 cm⁻¹, with 65% of its kinetic energy on Na (61% on Na1), 16% on Mn and 16% on Sb; and the lowest mode of the waves that double the cell, at q = (0, 0, 1/2), is 70 cm⁻¹, moving the atoms mostly along a, with 41% of its kinetic energy on Mn, 38% on Sb and 21% on O (13% on O2). A mode can be low because its atoms are heavy, so these shares needn't show which atom is held most loosely.", "At 600 K its phonons are strongly damped. Heat then also shifts their frequencies, which is left out, and can change the value by a third or more.", "A separate calculation of its harmonic spectrum, by frozen waves, found no imaginary mode at its own wavevectors."]}, "run_times": {"this_property": ["Drawing of randomly displaced supercells: 2 s on 4 vCPUs (AMD EPYC).", "r²SCAN+U single point, 122 runs (spin-polarised): from 9 s (48 atoms, 2×2×2 k-mesh) to 66 s (60 atoms, 24 k-points) on 16 vCPUs, summing to 36 min.", "PBEsol+U single point, 2 runs (12 atoms, spin-polarised): 13 s (64 k-points) and 36 s (256 k-points) on 4 vCPUs (AMD EPYC).", "PBEsol+U relaxation (12 atoms, 64 k-points, spin-polarised, 6 steps): 21 s on 4 vCPUs (AMD EPYC).", "PBEsol+U single point with band energies (12 atoms, 256 k-points, bands at 151 k-points, spin-polarised): 20 s on 16 vCPUs (AMD EPYC).", "PBEsol+U single point with band energies (12 atoms, 256 k-points, bands at 16 k-points, spin-polarised): 31 s on 4 vCPUs (AMD EPYC).", "PBEsol+U DFPT permittivity and Born charges with their ground state (12 atoms, 180 k-points, further k-points of its own for the field's response, spin-polarised): 72 s on 16 vCPUs (AMD EPYC).", "phono3py and FourPhonon, phonon Boltzmann transport with three-phonon scattering and randomly sampled four-phonon processes, after a fit of force constants to given forces (12 atoms, 810 three-phonon q-points): 6.1 min on 16 vCPUs (AMD EPYC).", "Together these used 12 vCPU-hours."]}}